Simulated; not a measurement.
{"formula": "MnGa", "space_group": "P4/mmm", "property": "core-level shift in X-ray photoemission", "of": {"line": "Mn 2p", "reference": "ferromagnetic MnP, in space group 62"}, "method": {"name": "r²SCAN without spin–orbit coupling, with a core electron lifted to the Fermi level on one atom in a supercell of 32 atoms, and the valence electrons relaxed (ΔSCF). Our own script subtracts the reference crystal's result", "program": "VASP 6.6.1", "known_error": "Our only tests on magnets were ten lines of Fe, Co, Ni, NiO, Co₃Sn₂S₂, CuBi₂O₄ and VN (to which r²SCAN gives moments), of which divalent Cu's lay 1.5 eV below the measured one, and the others from 0.7 below to 0.4 above, while in ionic oxides without moments most lines were about 1 eV too high."}, "notes": ["A positive shift is a higher binding energy than the reference's. The initial-state part is from the level's depth in the ground state, and the screening part is positive where the hole is screened less well than in the reference. Satellites, vibrations and surfaces are left out.", "The level's depth is from the crystal's own cell, and the screening part from two runs of the supercell with the same settings, with the hole and without. There the hole's atom is a species of its own, and the others may have softer PAW files.", "The reference was calculated at its measured structure.", "The remaining notes are on the crystal's structure and ground state.", "r²SCAN can give a metal moments that are too large, or that the real one lacks, and can choose the wrong order.", "r²SCAN's large moments on Mn made several metals' volumes over 5% too large in our tests."], "caution": "Some of these results are doubtful; see the notes after them.", "structure": {"cell": {"a": 2.78, "c": 3.654}, "sites": [["Mn", "1a", 0, 0, 0], ["Ga", "1d", 0.5, 0.5, 0.5]], "relaxed_in": "r²SCAN", "starting_structure": "a calculated one from the Materials Project"}, "values": {"binding_energy_from_the_fermi_level_eV": 638.41, "binding_energy_shift_eV": -0.29, "initial_state_part_eV": -0.71, "screening_part_eV": 0.43, "counted_from": "the Fermi level", "reference_counted_from": "the Fermi level"}, "ground_state": {"method": "r²SCAN", "program": "our DFT code", "energy_above_hull_meV_per_atom": 0, "magnetic_order": "antiferromagnetic"}, "notes_on_the_results": {"notes": ["The spins were started in the crystal's antiferromagnetic order. The calculated moment on Mn, if it is real, would split the line into a multiplet. That is left out, since the level is averaged over both spins, so a spectrum's tallest peak may lie elsewhere. The hole changes its atom's valence moment from 3.4 to 2.6 μB. A real line then has satellites, and this is the energy of its best screened part.", "In the reference, the hole changes its atom's moment from 1.9 to 0.3 μB, which is part of the screening there.", "The remaining notes are on the crystal's structure and ground state.", "Against the structure on which the magnetic orders were first compared, the lowest one's relaxation strains the crystal by up to 3.6%."]}, "run_times": {"this_property": ["VASP, r²SCAN ground state with its core levels, 2 runs (spin-polarised): 4.5 min (8 atoms, 896 k-points) and 6.1 min (4 atoms, 3,888 k-points) on 16 vCPUs (Intel Xeon).", "VASP, r²SCAN ΔSCF core-level binding energy from a ground state and a core-hole run, 2 runs (32 atoms, spin-polarised): 8.2 min (75 k-points) and 39 min (4×4×4 k-mesh) on 16 vCPUs.", "Together these used 15 vCPU-hours.", "Its runs, timed or not, include those on its reference."]}}